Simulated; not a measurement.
{"formula": "Ti2GeC", "space_group": "P6_3/mmc", "property": "the elastic constants, and the bulk, shear and Young's moduli, in a hybrid", "method": {"name": "small strains in a hybrid, starting from the crystal as relaxed in HSEsol", "program": "dft", "run_in": "HSEsol", "as_run": ["The DFT code strained the relaxed crystal in HSEsol. Its stresses are corrected for a coarse k-mesh by runs of r²SCAN. r²SCAN has next to no gap there, so a second coarse mesh checks that correction."], "in_general": "The crystal is strained slightly along each independent direction, in the hybrid that relaxed it and its own magnetic order. Each cell's atoms are relaxed on a coarse k-mesh, and r²SCAN's change of stress on a fine one corrects for that, except in a magnetic or correlated insulator, or where a strain nearly closes r²SCAN's gap. The moduli are Hill's means at 0 K. The DFT code relaxes the crystal and each strained cell's atoms, and gives the stresses. Our own scripts combine them and fit the constants.", "caveats": ["Those differ slightly, which adds to the error of any difference between the runs, and can by itself fail a check."]}, "structure": {"cell": {"a": 3.036, "c": 12.851}, "sites": [["Ti", "4f", "1/3", "2/3", 0.5893], ["Ge", "2c", "1/3", "2/3", 0.25], ["C", "2a", 0, 0, 0]], "relaxed_in": "HSEsol", "starting_structure": "a calculated one from the Materials Project"}, "values": {"bulk_modulus_in_GPa": 183, "shear_modulus_in_GPa": 126, "Young's_modulus_in_GPa": 308}, "notes_on_the_results": {"notes": ["The DFT code strained the relaxed crystal in HSEsol. Its stresses are corrected for a coarse k-mesh by runs of r²SCAN. r²SCAN has next to no gap there, so a second coarse mesh checks that correction.", "Elastic constants in GPa (atoms relaxed under strains of about 2%, x along a and y in the plane of a and b): C₁₁ = 336, C₁₂ = 94.0, C₁₃ = 113, C₃₃ = 336, C₄₄ = 143.", "A polycrystal, by Hill's mean: bulk modulus 183 GPa, shear modulus 126 GPa, Young's modulus 308 GPa, Poisson's ratio 0.22.", "With 243 k-points on the coarse mesh in place of 128, the bulk and shear moduli are 183 and 129 GPa, and single strains' stiffnesses move by up to 4%.", "Held at HSEsol's lattice and not its own, and with its atoms relaxed, r²SCAN gives a bulk modulus of 194 GPa and a shear modulus of 126 GPa."], "on_the_method": {"caveats": ["With 243 k-points on the coarse mesh in place of 128, the bulk and shear moduli are 183 and 129 GPa, and single strains' stiffnesses move by up to 4%."]}}, "run_times": {"this_calculation": ["r²SCAN relaxation in a fixed cell for the elastic constants, 5 runs (8 atoms, 2,904 k-points): from 19 s (3 steps) to 62 s (4 steps) on 16 vCPUs, summing to 3.7 min.", "HSEsol relaxation in a fixed cell for the elastic constants, 4 runs (8 atoms, 128 k-points): from 64 s to 4.6 min (both of those: 4 steps) on 16 vCPUs, summing to 8.4 min.", "r²SCAN single point for the elastic constants, 8 runs (8 atoms): from 6 s (128 k-points) to 12 s (243 k-points) on 4 vCPUs (AMD EPYC), summing to 64 s.", "r²SCAN single point for the elastic constants, 2 runs (8 atoms, 2,904 k-points): 14 to 17 s each on 4 vCPUs (AMD EPYC).", "r²SCAN single point for the elastic constants, 2 runs (8 atoms, 2,904 k-points): 20 to 31 s each on 16 vCPUs.", "HSEsol single point for the elastic constants, 4 runs (8 atoms, 243 k-points): 39 s to 1.9 min each on 16 vCPUs, summing to 4.9 min.", "Together these used 4.9 vCPU-hours."]}}